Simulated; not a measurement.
{"material": "amorphous Ho₀.₆Dy₀.₄O₁.₅ on GaN", "family": "amorphous insulators on GaN and silicon carbide", "design": {"channel": "GaN", "host": "Ho", "guest": "Dy", "share": 0.4, "nitrogen": 0}, "what": "one cell of amorphous Ho₀.₆Dy₀.₄O₁.₅", "formula": "Dy16Ho24O60", "method": "Quenched from the melt with the learned potential PET-MAD, which also gave the vibrations, and relaxed with its cell in r²SCAN (our DFT code). The gap with vibrations is from one snapshot, so its difference from the gap at rest is noisy. A gap is at Γ. It passes over one filled level for every 20 anions, and up to as many empty ones that are spread over fewer than ten atoms. The optical permittivity is from r²SCAN in VASP.", "check_against_measurements": {"summary": "Barriers for holes were compared with 18 photoemission values from three groups, mostly of simple oxides on GaN. A change of insulator within one group's values was 0.63 eV off, against 1.03 eV for predicting no change, but among the metal oxides alone it was hardly better than predicting no change. Barriers for electrons failed the same check (1.6 eV off, no better than no change), and oxynitrides, the interface's own dipole and the other properties are unchecked.", "properties": {"barrier for holes": {"bar": "missed, with an error in a change of 0.63 eV, where 0.5 was allowed and predicting no change gives 1.03", "least_change_taken_as_resolved": "0.65 eV"}}, "failed": {"barrier for electrons": "an error in a change of 1.63 eV, against a bar of 0.50 and 1.60 for predicting no change"}}, "known_limit": "Against 12 measured cases on GaN and SiC, ten of this method's conduction edges were within about 0.8 eV, as often high as low. MgO's was about 3 eV too low, and that of an oxide of Al and Ti 1.5 eV too high. So a change in the barrier for electrons between insulators was no better than predicting none. Where our DFT code holds a lanthanide's 4f shell in the core, it uses pslibrary's PAW files with an added f projector. That projector was set by agreement with VASP, so a repeat in VASP isn't wholly independent.", "caveats": ["The learned potential treated Dy as Y. DFT has Dy with its 4f shell in the core, so the edges leave out any 4f levels.", "The learned potential treated Ho as Y. DFT has Ho with its 4f shell in the core, so the edges leave out any 4f levels.", "By our own rule, a cell is partly crystallised if its cations' strongest Bragg peak is over half a perfect crystal's. Glassy ones have 0.15 to 0.4 of it, and some lie between.", "The hybrid's gaps of these glasses can miss those of real films by about 2 eV either way. Silica's is 9.9 eV against a measured 8.9 (Afanas'ev and Stesmans, 2000), and MgO's barriers on GaN are 2.3 eV for holes and 0.1 for electrons, against a measured 1.2 and 2.8 (Supardan and colleagues, 2019)."], "quench_ps": 13.8, "partly_crystallised": true, "density_g_cm3": 8.405, "optical_permittivity_zz": 3.782, "gap_ev": {"r2scan": 3.68, "hse06": 4.677, "dielectric_dependent_pbe0": 5.533, "dielectric_dependent_pbe0_with_vibrations": 5.343}, "cations": {"Dy": {"anions_around": 6.0, "median_bond_angstrom": 2.269}, "Ho": {"anions_around": 6.167, "median_bond_angstrom": 2.266}}, "largest_force_left_ev_angstrom": 0.015, "structure_from_learned_potential": {"lattice_angstrom": [[11.5, 0.0, 0.0], [0.0, 11.5, 0.0], [0.0, 0.0, 11.5]], "sites_fractional": [["Dy", 0.9915, 0.5516, 0.4056], ["Dy", 0.4369, 0.7302, 0.1619], ["Dy", 0.141, 0.1354, 0.7946], ["Ho", 0.3326, 0.3625, 0.8417], ["Ho", 0.1191, 0.5506, 0.8784], ["O", 0.8286, 0.4086, 0.7086], ["O", 0.4836, 0.0398, 0.56], ["Dy", 0.5725, 0.9187, 0.4329], ["O", 0.5395, 0.5666, 0.2351], ["O", 0.4908, 0.4505, 0.896], ["O", 0.0966, 0.9267, 0.1432], ["O", 0.4956, 0.7492, 0.7407], ["O", 0.7894, 0.5066, 0.4439], ["Dy", 0.3976, 0.4676, 0.3141], ["O", 0.5337, 0.7106, 0.9976], ["O", 0.4559, 0.3568, 0.1606], ["O", 0.7553, 0.5095, 0.1741], ["O", 0.8894, 0.2328, 0.0369], ["Ho", 0.5155, 0.6647, 0.5762], ["O", 0.2365, 0.3907, 0.2497], ["Ho", 0.0024, 0.0914, 0.103], ["O", 0.0336, 0.1518, 0.6322], ["Dy", 0.8022, 0.5879, 0.6316], ["O", 0.6397, 0.0321, 0.2903], ["Ho", 0.1093, 0.2755, 0.3349], ["O", 0.3197, 0.869, 0.8688], ["Ho", 0.9935, 0.3338, 0.6457], ["Ho", 0.9912, 0.8423, 0.2756], ["O", 0.0482, 0.5307, 0.699], ["O", 0.382, 0.5545, 0.4927], ["O", 0.2304, 0.1327, 0.4144], ["O", 0.288, 0.3149, 0.663], ["O", 0.9225, 0.6953, 0.5281], ["Ho", 0.5931, 0.4557, 0.0734], ["O", 0.7201, 0.0143, 0.5324], ["Ho", 0.2964, 0.2737, 0.0995], ["Ho", 0.8125, 0.0838, 0.362], ["Ho", 0.3932, 0.6664, 0.8782], ["O", 0.7403, 0.4939, 0.9327], ["O", 0.6234, 0.5155, 0.6258], ["Ho", 0.698, 0.6392, 0.3189], ["O", 0.7612, 0.9978, 0.8233], ["O", 0.4256, 0.8124, 0.4934], ["O", 0.2396, 0.6608, 0.0064], ["O", 0.31, 0.1799, 0.9182], ["Dy", 0.2516, 0.012, 0.2417], ["Dy", 0.7293, 0.1296, 0.9834], ["Ho", 0.4183, 0.0143, 0.9763], ["O", 0.6034, 0.9842, 0.0212], ["O", 0.3356, 0.8896, 0.1108], ["Ho", 0.1135, 0.9975, 0.5344], ["O", 0.6712, 0.7493, 0.4925], ["O", 0.9836, 0.5159, 0.0068], ["Dy", 0.0722, 0.7255, 0.6547], ["O", 0.0501, 0.0117, 0.9182], ["O", 0.3034, 0.632, 0.2574], ["O", 0.5757, 0.8011, 0.2683], ["O", 0.9363, 0.9489, 0.4264], ["O", 0.7154, 0.2391, 0.8418], ["Ho", 0.3764, 0.9129, 0.6774], ["Ho", 0.7031, 0.8884, 0.1531], ["Ho", 0.6396, 0.3639, 0.4919], ["O", 0.8204, 0.7425, 0.2211], ["O", 0.2574, 0.0623, 0.6621], ["O", 0.9485, 0.1904, 0.2839], ["O", 0.1434, 0.6246, 0.501], ["Dy", 0.638, 0.8393, 0.8604], ["Ho", 0.8362, 0.6275, 0.0486], ["Ho", 0.2619, 0.7381, 0.4212], ["Ho", 0.1496, 0.5376, 0.1578], ["O", 0.2134, 0.8333, 0.5984], ["O", 0.9867, 0.8992, 0.6676], ["O", 0.055, 0.7408, 0.8592], ["O", 0.5174, 0.9938, 0.8], ["O", 0.0566, 0.3122, 0.8241], ["O", 0.168, 0.8925, 0.3668], ["O", 0.2275, 0.4203, 0.9907], ["O", 0.16, 0.1648, 0.1721], ["O", 0.7217, 0.261, 0.3553], ["Dy", 0.8301, 0.8616, 0.5669], ["Dy", 0.1759, 0.8409, 0.987], ["Dy", 0.8889, 0.3682, 0.9058], ["Ho", 0.6385, 0.0954, 0.6933], ["O", 0.8558, 0.9954, 0.1801], ["O", 0.6681, 0.2704, 0.1086], ["O", 0.0019, 0.4279, 0.2564], ["O", 0.4019, 0.1159, 0.1578], ["O", 0.5768, 0.2701, 0.6425], ["O", 0.2859, 0.546, 0.769], ["Dy", 0.2311, 0.4851, 0.5925], ["Dy", 0.9155, 0.8846, 0.8453], ["O", 0.7899, 0.8041, 0.9835], ["Dy", 0.3658, 0.1867, 0.5438], ["Ho", 0.6375, 0.3992, 0.7811], ["Ho", 0.8375, 0.3367, 0.2133], ["Ho", 0.5509, 0.2037, 0.2456], ["O", 0.4763, 0.3058, 0.4072], ["O", 0.085, 0.3914, 0.4896], ["O", 0.7806, 0.7581, 0.7335], ["O", 0.0571, 0.6655, 0.266]]}, "structure_after_r2scan": {"lattice_angstrom": [[11.457, -0.085, -0.282], [-0.085, 11.401, -0.349], [-0.282, -0.349, 11.391]], "sites_fractional": [["Dy", 0.9915, 0.5517, 0.4132], ["Dy", 0.4276, 0.7237, 0.1524], ["Dy", 0.1325, 0.1276, 0.7936], ["Ho", 0.3223, 0.3632, 0.8499], ["Ho", 0.111, 0.552, 0.883], ["O", 0.8072, 0.3741, 0.6599], ["O", 0.487, 0.0362, 0.5622], ["Dy", 0.5728, 0.9173, 0.4272], ["O", 0.5399, 0.5649, 0.2195], ["O", 0.4906, 0.4371, 0.8965], ["O", 0.0924, 0.9234, 0.1453], ["O", 0.4902, 0.7565, 0.7322], ["O", 0.7877, 0.5107, 0.438], ["Dy", 0.4081, 0.4669, 0.3118], ["O", 0.5264, 0.7288, 0.9879], ["O", 0.4564, 0.3493, 0.1569], ["O", 0.759, 0.5049, 0.1649], ["O", 0.8886, 0.2322, 0.0417], ["Ho", 0.5278, 0.6712, 0.5693], ["O", 0.2401, 0.3878, 0.2573], ["Ho", 0.9967, 0.0866, 0.1096], ["O", 0.0324, 0.1507, 0.6231], ["Dy", 0.8171, 0.5845, 0.643], ["O", 0.641, 0.0304, 0.2899], ["Ho", 0.1152, 0.2745, 0.3394], ["O", 0.3136, 0.8725, 0.862], ["Ho", 0.9894, 0.3318, 0.6405], ["Ho", 0.9918, 0.8412, 0.275], ["O", 0.0014, 0.5352, 0.7111], ["O", 0.3882, 0.5552, 0.4924], ["O", 0.235, 0.1361, 0.4166], ["O", 0.2973, 0.3195, 0.6652], ["O", 0.9256, 0.6975, 0.5374], ["Ho", 0.591, 0.4408, 0.0722], ["O", 0.724, 0.0185, 0.5332], ["Ho", 0.2903, 0.2688, 0.1009], ["Ho", 0.8171, 0.082, 0.3655], ["Ho", 0.382, 0.6869, 0.8656], ["O", 0.7488, 0.4953, 0.9139], ["O", 0.6272, 0.5223, 0.6299], ["Ho", 0.6995, 0.6398, 0.3117], ["O", 0.7614, 0.0011, 0.8256], ["O", 0.4245, 0.8103, 0.4865], ["O", 0.2467, 0.6686, 0.0016], ["O", 0.3027, 0.1815, 0.9181], ["Dy", 0.2537, 0.0129, 0.2455], ["Dy", 0.724, 0.1303, 0.9799], ["Ho", 0.4173, 0.0147, 0.9777], ["O", 0.6029, 0.986, 0.022], ["O", 0.3366, 0.8913, 0.1101], ["Ho", 0.1207, 0.9997, 0.5297], ["O", 0.6729, 0.7569, 0.4825], ["O", 0.9851, 0.5179, 0.0145], ["Dy", 0.0784, 0.7313, 0.6645], ["O", 0.0495, 0.0151, 0.9259], ["O", 0.3046, 0.6267, 0.2561], ["O", 0.5762, 0.7971, 0.2598], ["O", 0.9398, 0.9448, 0.43], ["O", 0.7157, 0.247, 0.844], ["Ho", 0.3787, 0.9191, 0.6702], ["Ho", 0.698, 0.8846, 0.1502], ["Ho", 0.6644, 0.3616, 0.5034], ["O", 0.8206, 0.7401, 0.2189], ["O", 0.2617, 0.0692, 0.6635], ["O", 0.9511, 0.189, 0.2881], ["O", 0.1471, 0.6209, 0.5164], ["Dy", 0.6349, 0.8441, 0.8575], ["Ho", 0.834, 0.6251, 0.0449], ["Ho", 0.2529, 0.7338, 0.4198], ["Ho", 0.145, 0.5281, 0.1661], ["O", 0.2126, 0.8379, 0.5943], ["O", 0.9945, 0.9049, 0.6816], ["O", 0.0496, 0.7394, 0.8662], ["O", 0.518, 0.0051, 0.8031], ["O", 0.0547, 0.3143, 0.8216], ["O", 0.172, 0.8938, 0.3653], ["O", 0.221, 0.4229, 0.0011], ["O", 0.1592, 0.1615, 0.1751], ["O", 0.7322, 0.2585, 0.3571], ["Dy", 0.8347, 0.8656, 0.5694], ["Dy", 0.1754, 0.8462, 0.9887], ["Dy", 0.8886, 0.3587, 0.9075], ["Ho", 0.6392, 0.0985, 0.6922], ["O", 0.8558, 0.9893, 0.1874], ["O", 0.6672, 0.2675, 0.1125], ["O", 0.0074, 0.4248, 0.2581], ["O", 0.3994, 0.116, 0.1569], ["O", 0.5668, 0.2655, 0.6387], ["O", 0.2674, 0.5476, 0.7708], ["Dy", 0.248, 0.4816, 0.5865], ["Dy", 0.9112, 0.8822, 0.8518], ["O", 0.7877, 0.8026, 0.983], ["Dy", 0.3817, 0.1927, 0.5493], ["Ho", 0.6293, 0.4018, 0.7756], ["Ho", 0.8378, 0.3342, 0.2193], ["Ho", 0.5549, 0.2024, 0.2477], ["O", 0.4898, 0.3079, 0.4047], ["O", 0.0855, 0.3923, 0.4957], ["O", 0.7775, 0.7636, 0.7301], ["O", 0.0651, 0.6663, 0.2851]]}, "run_times": ["r²SCAN and HSE06 on the channel's crystal in our DFT code (4 atoms): 11 s on 16 vCPUs (Intel Xeon).", "melt, quench and vibrations of the glass with PET-MAD, 6 runs (100 atoms): 1,720 to 2,027 s each on 4 vCPUs (AMD EPYC).", "r²SCAN relaxation of the glass in our DFT code, 6 runs (100 atoms): 150 to 408 s each on 16 vCPUs (Intel Xeon).", "levels of the glass in our DFT code, once with HSE06 and twice with dielectric-dependent PBE0, 6 runs (100 atoms): 287 to 446 s each on 16 vCPUs (Intel Xeon).", "melt and quench of the insulator on the channel with PET-MAD, 10 runs (277 atoms): 789 to 1,380 s each on 16 vCPUs (AMD EPYC, Intel Xeon).", "r²SCAN relaxation of the stack in our DFT code, 10 runs (367 atoms): 320 to 744 s each on 16 vCPUs (AMD EPYC, Intel Xeon)."]}